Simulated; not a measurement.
{"formula": "Ta7Fe6", "space_group": "R-3m", "property": "surface energy and work function", "of": {"face": "(1 0 -1 1)", "terminations": ["Ta, with 2 Fe at 0.32 Å beneath it as cut", "Ta, with Fe at 0.28 Å beneath it as cut"]}, "method": {"name": "r²SCAN on a slab", "program": "dft", "known_error": "In our r²SCAN tests on four faces of Fe and Ni, work functions were 0.25 to 1.0 eV too low, and Fe's mean surface energy matched measurement; other magnets' are untested."}, "notes": ["The slab was started in the crystal's magnetic order, and no other was tried at the face.", "The surface stress is rough: in our test on one face of a metal, it went from 0.8 to 1.9 N/m with the mesh and the thickness.", "The moments are sizes, for each element's outermost atoms, however deep those lie. Each is within a sphere whose radius is about 0.4 of its atom's shortest bond, so a change in that bond at the face changes the value by that alone.", "The slab's two sides differ, so its energy and stress are their means, and any pair of numbers is in the order of the terminations.", "The slab is bare and stoichiometric. A learned potential (PET-OMat) chose its cut and starting positions, from which r²SCAN relaxed it, with its middle held. A reconstruction may have been missed, and no other thickness was tried.", "The values leave out spin–orbit coupling.", "The remaining notes are on the crystal's structure and ground state.", "r²SCAN can give a metal moments that are too large, or that the real one lacks, and can choose the wrong order."], "values": {"mean_surface_energy_J_per_m2": 2.91, "work_function_eV": [4.13, 4.29], "mean_tensile_surface_stress_averaged_over_directions_N_per_m": 2.6, "outer_atoms_move_out_from_slab_middle_A": [{"Ta": -0.26}, {"Ta": -0.21}], "moment_within_spheres_of_topmost_atoms_μB": [{"Fe": 2.76}, {"Fe": 2.84}], "their_moment_within_spheres_in_the_crystal_μB": [{"Fe": 2.29}, {"Fe": 2.29}]}, "structure": {"cell": {"a": 4.928, "c": 27.499}, "sites": [["Ta", "3a", 0, 0, 0], ["Ta", "6c", 0, 0, 0.1667], ["Ta", "6c", 0, 0, 0.3491], ["Ta", "6c", 0, 0, 0.4526], ["Fe", "18h", 0.1642, 0.8358, 0.7443]], "relaxed_in": "r²SCAN", "starting_structure": "a calculated one from the Materials Project", "slab": {"atoms": 39, "thickness_A": 12.7, "surface_cell": {"a": 4.93, "b": 9.6, "gamma": 104.9}}}, "ground_state": {"method": "r²SCAN", "program": "dft", "energy_above_hull_meV_per_atom": 0, "magnetic_order": "antiferromagnetic"}, "notes_on_the_results": {"notes": ["The cut breaks 28.4 Ta–Fe (2.58 to 2.99 Å), 24.1 Ta–Ta (2.85 to 3.13 Å) and 8.8 Fe–Fe (2.43 to 2.50 Å) bonds per nm², for the two new faces together.", "Another cut of this face gives 2.98 J/m², as the mean of its two sides."]}, "run_times": {"this_property": ["The learned potential PET-OMat, first guess at the structure, which DFT may not use (13 atoms): 8 s on 4 vCPUs (AMD EPYC).", "The learned potential PET-OMat, screening and relaxations of candidate slabs, 3 runs (at most 96 atoms): from 69 s (1 face) to 2.6 min (13 faces) on 16 vCPUs (Intel Xeon), summing to 5.1 min.", "r²SCAN relaxation in a fixed cell, 5 runs (spin-polarised, cell with vacuum): from 96 s (26 atoms, 64 k-points, 6 steps) to 14 min (78 atoms, 16 k-points, 8 steps) on 16 vCPUs (AMD EPYC), summing to 34 min.", "r²SCAN single point, 10 runs (spin-polarised): from 86 s (13 atoms, 968 k-points) to 12 min (78 atoms, 36 k-points, cell with vacuum) on 16 vCPUs (AMD EPYC), summing to 44 min.", "Together these used 22 vCPU-hours.", "These runs were for 5 cuts of its faces together."]}}